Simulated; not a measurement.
{"formula": "Li3TbBi2", "space_group": "P-3m1", "property": "Seebeck coefficient against doping and temperature", "of": {"carriers": "electrons"}, "method": {"name": "Boltzmann equation at a constant relaxation time, on r²SCAN's bands with spin–orbit coupling", "program": "VASP 6.6.1 and BoltzTraP2 26.3.1", "known_error": "In our tests on six undoped semimetals at 300 K, it had the wrong sign in four, and missed the measured coefficients by 9 to 177 μV/K. In later tests with our DFT code on ScAs and WSi₂, whose bands overlap by over 1 eV, it had the right signs, and missed their small coefficients by up to 7 μV/K. Our only test on a doped crystal whose bands overlap by over 0.1 eV in r²SCAN was Cu₃SbSe₄, which is really a semiconductor, and there it missed measured coefficients by up to 340 μV/K."}, "notes": ["The bands are VASP's, with its own PAW files, since our DFT code can't give spin–orbit coupling with the PAW files that we made to hold 4f in the core. So their gap without the coupling can differ from the ground state's.", "BoltzTraP2 interpolated the bands from 683 k-points that symmetry leaves distinct, and misses further points near the edges by about 1 meV.", "Each mass is that of one parabolic band with as many electrons and the same conductivity or Seebeck coefficient. Those are of the electrons alone, and count the undoped crystal's own among them.", "The values without an axis are for grains of all orientations side by side.", "While one sign of carrier conducts, the coefficient depends on how the relaxation time changes with energy, and not on its length. The second set of values has scattering in proportion to the density of states, which in doped crystals missed measurements by more, nearly always falling short, and sometimes had the wrong sign. Among undoped semimetals it had the measured sign in CoSi, NbP, NbAs, TaAs and ScAs, but on r²SCAN's bands not in Fe₂VAl.", "Doping only moves the Fermi level in the static crystal's bands, which is crude at 10²¹ per cm³. Phonon drag and polarons are left out, and whether the crystal can be so doped or so heated isn't calculated.", "The remaining notes are on the crystal's structure and ground state.", "Tb is calculated as trivalent, with its 4f electrons held in the core, so their moment and levels are left out. Its PAW file is pslibrary's, regenerated with an added f projector that was set by agreement with VASP.", "The ground state's values with spin–orbit coupling are our DFT code's without it, plus the changes that VASP finds in r²SCAN, since our DFT code can't add it with our PAW files that hold 4f electrons in the core."], "caution": "Some of these results are doubtful; see the notes after them.", "values": {"net_doping_per_cm3": [1e+18, 1e+19, 1e+20, 1e+21], "seebeck_coefficient_microvolt_per_K": {"300 K": [-17, -17, -22, -40], "600 K": [-24, -26, -37, -67], "900 K": [-25, -27, -40, -84]}, "seebeck_coefficient_with_scattering_by_density_of_states_microvolt_per_K": {"300 K": [31, 30, 21, -1], "600 K": [60, 60, 55, 0], "900 K": [63, 63, 64, 15]}, "seebeck_coefficient_by_axis_microvolt_per_K": {"a": {"300 K": [-27, -28, -34, -49], "600 K": [-44, -45, -59, -82], "900 K": [-50, -52, -68, -102]}, "c": {"300 K": [2, 2, 2, 11], "600 K": [14, 14, 12, 17], "900 K": [30, 29, 27, 22]}}, "conductivity_over_relaxation_time_1e18_per_ohm_m_s": {"300 K": [30, 31, 33, 65], "600 K": [33, 33, 35, 65], "900 K": [38, 38, 39, 66]}, "conductivity_over_relaxation_time_by_axis_1e18_per_ohm_m_s": {"a": {"300 K": [30, 30, 33, 83], "600 K": [33, 33, 36, 84], "900 K": [39, 39, 42, 85]}, "c": {"300 K": [32, 32, 32, 29], "600 K": [33, 33, 32, 29], "900 K": [35, 35, 34, 29]}}, "undoped_seebeck_coefficient_microvolt_per_K": {"300 K": -17, "600 K": -24, "900 K": -25}, "undoped_seebeck_coefficient_with_scattering_by_density_of_states_microvolt_per_K": {"300 K": 31, "600 K": 61, "900 K": 63}, "undoped_seebeck_coefficient_by_axis_microvolt_per_K": {"a": {"300 K": -27, "600 K": -43, "900 K": -50}, "c": {"300 K": 2, "600 K": 14, "900 K": 30}}, "undoped_conductivity_over_relaxation_time_1e18_per_ohm_m_s": {"300 K": 30, "600 K": 33, "900 K": 38}, "undoped_conductivity_over_relaxation_time_by_axis_1e18_per_ohm_m_s": {"a": {"300 K": 30, "600 K": 33, "900 K": 39}, "c": {"300 K": 32, "600 K": 33, "900 K": 35}}, "undoped_carriers_of_each_sign_per_cm3": {"300 K": 1.6e+20, "600 K": 1.8e+20, "900 K": 2.3e+20}, "fermi_level_above_the_conduction_band_bottom_eV": {"300 K": [0.1, 0.1, 0.13, 0.28], "600 K": [0.08, 0.08, 0.11, 0.27], "900 K": [0.06, 0.06, 0.08, 0.25]}, "conductivity_mass_in_electron_masses": {"300 K": [0.37, 0.38, 0.39, 0.5], "600 K": [0.42, 0.42, 0.43, 0.52], "900 K": [0.46, 0.46, 0.47, 0.53]}, "seebeck_mass_in_electron_masses": {"300 K": [1.0, 1.0, 1.0, 1.7], "600 K": [1.2, 1.2, 1.2, 1.6], "900 K": [1.3, 1.3, 1.4, 1.6]}, "highest_power_factor_over_relaxation_time_1e10_W_per_m_K2_s": {"300 K": 10, "600 K": 30, "900 K": 47}, "doping_at_that_power_factor_per_cm3": {"300 K": 1e+21, "600 K": 1e+21, "900 K": 1e+21}, "seebeck_coefficient_at_that_power_factor_microvolt_per_K": {"300 K": -40, "600 K": -67, "900 K": -84}, "overlap_of_these_bands_eV": 0.52}, "structure": {"cell": {"a": 4.634, "c": 7.329}, "sites": [["Li", "1a", 0, 0, 0], ["Li", "2d", "1/3", "2/3", 0.1479], ["Tb", "1b", 0, 0, 0.5], ["Bi", "2d", "1/3", "2/3", 0.7472]], "relaxed_in": "r²SCAN", "starting_structure": "a measured one from the Crystallography Open Database"}, "ground_state": {"method": "r²SCAN", "program": "our DFT code", "energy_above_hull_meV_per_atom": 0, "magnetic_order_without_4f_moments": "none"}, "notes_on_the_results": {"notes": ["The undoped crystal's own electrons and holes change the coefficient by 10 μV/K or more up to 10²¹ per cm³ at 300 K, up to 10²¹ at 600 K and up to 10²¹ at 900 K, and the second set's often at heavier doping and lower temperature too. Those values hang on the overlap, and on giving electrons and holes the same relaxation time. r²SCAN can close a real gap. In our DFT code and without spin–orbit coupling, HSE06 gives these bands a gap of 0.02 eV.", "The bands have an overlap of 0.52 eV, against a gap or overlap of under 0.05 eV without spin–orbit coupling. A narrow gap or an overlap can change much with the method, and these results with it. The 4f electrons of Tb are held in the core. That leaves out their moments, which would scatter the carriers, and their levels, which may lie in the gap and trap them.", "Within 0.3 eV of their bottom, the conduction bands have minima at L (3 valleys). Valleys with a barrier of under 15 meV between them count as one.", "If the real crystal has a gap, even HSE06 may leave it too narrow or closed, since the structure was relaxed without one, which can move the bonds that set it.", "The undoped values hang on the overlap, and the coefficient above all on the assumption that electrons and holes have the same relaxation time. At 300, 600 and 900 K the two sets disagree even in its sign, so the bands alone don't settle it.", "The highest power factor is sought among the dopings of 10¹⁷ to 10²¹ per cm³ that give the coefficient the carriers' own sign, and leave the Fermi level within 0.5 eV of the overlap. At 300, 600 and 900 K it is still rising at one of those limits. At 300, 600 and 900 K its coefficient is under 100 μV/K in size, so the carriers' own conduction of heat would leave a poor thermoelectric.", "The remaining notes are on the crystal's structure and ground state.", "The ground state's bands, in r²SCAN, touch or overlap only slightly, and that functional can close a real gap."]}, "run_times": {"this_property": ["VASP, r²SCAN single point, 3 runs (6 atoms): from 43 s (36 k-points, light settings) to 2.7 min (450 k-points) on 4 vCPUs (AMD EPYC), summing to 5.3 min.", "VASP, r²SCAN single point with band energies (6 atoms, 450 k-points, bands at 478 k-points): 5.7 min on 16 vCPUs (AMD EPYC).", "VASP, r²SCAN+SOC single point with band energies, 4 runs (6 atoms, 450 k-points): from 9.6 min (bands at 40 k-points) to 31 min (bands at 254 k-points) on 16 vCPUs (AMD EPYC), summing to 87 min.", "BoltzTraP2, band interpolation and Boltzmann transport (6 atoms, 5 bands, 683 irreducible k-points): 38 s on 4 vCPUs (AMD EPYC).", "BoltzTraP2, band interpolation and search for valleys (6 atoms, 5 bands, 683 irreducible k-points): 31 s on 4 vCPUs (AMD EPYC).", "Together these used 25 vCPU-hours."]}}